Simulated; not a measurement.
{"material": "amorphous Si₇₆B₂₄ oxynitride with 76% N", "nominal_atomic_percent": {"B": 10.16, "N": 43.83, "O": 13.84, "Si": 32.17}, "how_its_cells_were_made": "The learned potential PET-MAD-S 1.6 cooled 6 melts of about 98 atoms (starting temperature 3700 to 4200 K) at 100 to 120 K/ps, with its pressure corrected to DFT's, to 45% of their starting temperature, and then to 300 K in a few ps. VASP, in r²SCAN+rVV10 without spin, then relaxed each glass's atoms and volume at 0 K. Springs kept the hot anions from pairing. So fast a quench leaves more disorder than a real glass has, and the composition may really crystallise or unmix.", "caution": "Some of these results are doubtful; see the notes after them.", "cells": 6, "density": {"method": "The volume that VASP's r²SCAN+rVV10 gave after the learned potential's quench.", "known_error": "It was 4% from the measured density (root mean square) in 45 oxide glasses and dense films.", "g_per_cm3": 2.79}, "thermal_conductivity": {"method": "Calculated by the harmonic theory of Allen and Feldman, in r²SCAN+rVV10 without spin, by our plane-wave PAW DFT code. That relaxed each cell's atoms again at its volume, to 0.003 eV/Å, and found its force constants by perturbation theory, at 500 eV and Γ. They were interpolated to 4×4×4 wavevectors, with the long-ranged forces of the Born charges. A mode's diffusivity sums its couplings to the others by the heat flux, and we gave that sum's delta function a Gaussian's standard deviation of 1.8 to 2 meV, which is four spacings of the lower half of the modes. The modes have Bose–Einstein statistics, and the structure is frozen at every temperature. Anharmonicity, the long free paths of sound waves, any electrons' heat and a film's interfaces are left out.", "known_error": "It usually reads low, and it failed its check on films. For about 55 bulk oxide glasses at room temperature, it gave a median 0.8 of the measured value, and 0.65 to 1.1 for eight in ten. About a quarter of those were measured as diffusivities, which we multiplied by our own heat capacities. For 19 oxide and nitride films the median was 0.8 too, but that range was 0.5 to 1.6, and it predicted the changes between one laboratory's films no better than assuming none. In–Zn and In–Ga–Zn oxides read 0.45 to 0.75, and no oxide of Hf or Zr could be checked. Other temperatures are nearly unchecked, and the cold values can be much lower still, as Si₃N₄'s was at 100 K.", "numerical_tests": "In tests on three to fourteen oxide cells each, other k-points, a higher cutoff or HSE06 moved the value at 300 K by under 2%. Twice the atoms moved Al₂O₃'s by 2%, and SiO₂'s by −1 ± 8%. VASP's force constants, with our own sum, agreed within 3% in two cells.", "cautions": ["Some of these results are doubtful; see the notes after them."], "at_300_k_w_per_m_k": 1.23, "its_standard_error_over_the_cells": 0.02, "by_cell_at_300_k_w_per_m_k": {"1": 1.2, "2": 1.3, "3": 1.27, "4": 1.24, "5": 1.2, "6": 1.16}, "thermal_diffusivity_at_300_k_mm2_per_s": 0.613, "by_temperature_w_per_m_k": {"100 K": 0.445, "150 K": 0.72, "200 K": 0.937, "250 K": 1.1, "300 K": 1.23, "400 K": 1.41, "500 K": 1.51, "600 K": 1.58}, "notes_on_the_results": {"cautions": ["In every cell, halving or doubling the Gaussian changes the value at 100 K by 12 to 18%."]}}, "minimum_thermal_conductivity": {"method": "Cahill and Pohl's formula, for comparison, with the speeds of sound from Voigt's averages of VASP's r²SCAN+rVV10 elastic constants. For those a learned potential proposed how the ions follow a strain.", "known_error": "For about 75 oxides and nitrides, the value at 300 K was a median 1.0 times the measured one, and 0.7 to 1.6 for eight in ten. Such cells' Young's moduli average about a fifth under the measured ones, so the speeds are probably a tenth low.", "longitudinal_and_transverse_speeds_km_per_s": [9.28, 5.34], "at_300_k_w_per_m_k": 1.5, "at_high_temperature_w_per_m_k": 2.2}, "thermodynamics": {"method": "Our harmonic sums over the same r²SCAN+rVV10 modes of our DFT code, at constant volume.", "known_error": "They weren't checked against measurements. They leave out anharmonicity, expansion, the glass transition and the configurational entropy.", "heat_capacity_j_per_g_k": {"100 K": 0.176, "150 K": 0.331, "200 K": 0.477, "250 K": 0.607, "300 K": 0.719, "400 K": 0.892, "500 K": 1.01, "600 K": 1.09}, "vibrational_entropy_at_300_k_j_per_k_and_mole_of_atoms": 9.99, "zero_point_energy_mev_per_atom": 117.0}, "vibrations": {"method": "Our sums over the same harmonic r²SCAN+rVV10 modes and Allen–Feldman diffusivities of our DFT code, with the cells pooled. A participation ratio is 1 where all atoms share a mode's energy equally.", "known_error": "They weren't checked against measurements. In four cells of various glasses, VASP's wavenumbers agreed within about 5 cm⁻¹ (root mean square). So small a cell describes the lowest band poorly, and overstates a localised mode's participation ratio.", "columns": ["per cent of the modes", "their mean diffusivity in mm²/s", "per cent of the conductivity at 300 K", "their mean participation ratio at Γ", "per cent of the infrared intensity at Γ, by the Born charges of every cell"], "by_wavenumber_per_cm": {"0 to 100": [1.1, 2.167, 7.5, 0.19, 0.1], "100 to 200": [7.3, 0.923, 19.7, 0.44, 0.4], "200 to 300": [10.6, 0.748, 21.6, 0.46, 0.8], "300 to 400": [12.2, 0.664, 19.7, 0.48, 2.6], "400 to 500": [11.6, 0.547, 13.5, 0.46, 5.3], "500 to 600": [8.2, 0.455, 6.7, 0.45, 4.5], "600 to 700": [9.0, 0.372, 4.9, 0.36, 6.8], "700 to 800": [7.8, 0.268, 2.4, 0.31, 9.9], "800 to 900": [8.1, 0.21, 1.5, 0.25, 18.2], "900 to 1000": [7.6, 0.219, 1.1, 0.22, 16.6], "1000 to 1100": [6.5, 0.236, 0.8, 0.19, 13.7], "1100 to 1200": [4.5, 0.212, 0.4, 0.13, 7.0], "1200 to 1300": [2.7, 0.166, 0.1, 0.08, 6.4], "1300 to 1400": [1.6, 0.156, 0.1, 0.07, 3.6], "1400 to 1500": [0.8, 0.092, 0.0, 0.03, 2.3], "1500 to 1600": [0.1, 0.01, 0.0, 0.02, 0.2], "1600 to 1700": [0.1, 0.114, 0.0, 0.02, 0.7], "1800 to 1900": [0.1, 0.023, 0.0, 0.02, 0.5], "1900 to 2000": [0.1, 0.014, 0.0, 0.02, 0.5]}}, "dielectric_response": {"method": "Perturbation theory in r²SCAN+rVV10 by our DFT code, on a shifted 2×2×2 mesh, with the ions' part from the harmonic modes at Γ. One soft mode can dominate that part in a cell, so these are medians over every cell.", "known_error": "These weren't themselves checked against measurements. In 356 oxide cells both constants were a median 2% above those of a method in VASP, whose static constant erred by about 25% against measured oxides. That one was 1.6 to 1.8 times too high for five of nine films with much La or Zr, and only 0.4 to 0.6 of the four highest measured constants, those of Nb₂O₅, SrTa₂O₆, LaLuO₃ and a bismuth borate.", "electronic_dielectric_constant": 3.65, "static_dielectric_constant": 7.3, "mean_born_charges_e": {"B": 2.05, "N": -2.3, "O": -1.93, "Si": 3.3}}, "notes_on_the_results": {"caution": ["In these cells, as last relaxed in r²SCAN+rVV10 by our DFT code, boron has only two neighbours within 2 Å at 4 of 60 sites. The learned potential's fast quench often leaves such atoms, which a real glass needn't have. In r²SCAN+rVV10, cells with them typically have a harmonic mode at 1,800 to 2,100 cm⁻¹, which cells without them lack."]}, "run_times": ["r²SCAN+rVV10 relaxation, perturbation theory with a field and Allen–Feldman sums in our DFT code, 6 runs (97 to 99 atoms): 325 to 412 s each on 16 vCPUs (AMD EPYC)."]}